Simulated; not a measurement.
{"formula": "LaSb3Te6", "space_group": "P2_1/m", "property": "point defect", "of": {"defect": "La vacancy"}, "method": {"name": "HSE06 supercell at one k-point, with the atoms held where r²SCAN+rVV10 left them after a search in PBEsol, and corrected for its size", "program": "VASP 6.6.1, with our DFT code for the band gap and the permittivities, and pydefect 0.10.1 for the correction"}, "notes": ["Charges from +1 to −3 were calculated, in a supercell of 60 atoms whose images lie 12.9 Å apart. There, at one mean-value k-point, away from Γ, VASP relaxed 37 defect structures with PBEsol, and then, with r²SCAN+rVV10, the best at each charge that the defect held. A relaxation stops, often at its first step in the second functional, once it is predicted to gain under 4 meV more in the first or 8 meV in the second, and that gain is counted. One that runs out of steps may have up to 50 meV left. The size correction (after Kumagai and Oba) uses a static permittivity of 23 to 55 by axis.", "At a charge of −1 or above, the vacancy's holes can bond the anions around it in many ways. So further starting structures brought those anions together, or moved one towards the empty site. The most promising new structures, if any, were also relaxed in r²SCAN+rVV10, and count where it finds them clearly lower. A still lower one isn't ruled out.", "A shallow level's depth isn't the hybrid's own, since the model takes its mass and permittivity from the study in r²SCAN.", "The remaining notes are on the crystal's structure and ground state.", "Without spin–orbit coupling, a narrow gap in r²SCAN+rVV10 of a compound of Sb, Te, Hg or Tl can be too wide as well as too narrow.", "With spin–orbit coupling a gap in r²SCAN+rVV10 is usually too narrow, so it needn't be nearer the real one than the gap without."], "caution": "The crystal's structure or ground state is in some doubt; see the notes after the results.", "values": {"host_band_gap_eV": 0.83, "stable_charges": [0, -1, -3], "transition_levels": [{"charges": "0/-1", "above_valence_band_eV": 0.0, "below_conduction_band_eV": 0.83, "kind": "shallow acceptor"}, {"charges": "-1/-3", "above_valence_band_eV": 0.28, "below_conduction_band_eV": 0.56}]}, "structure": {"cell": {"a": 13.04, "b": 4.298, "c": 13.028, "beta": 109.71}, "sites": [["La", "2e", 0.1941, 0.25, 0.0425], ["Sb", "2e", 0.3466, 0.25, 0.4537], ["Sb", "2e", 0.6073, 0.25, 0.1432], ["Sb", "2e", 0.9508, 0.25, 0.6917], ["Te", "2e", 0.1286, 0.25, 0.476], ["Te", "2e", 0.2346, 0.25, 0.798], ["Te", "2e", 0.5659, 0.25, 0.3867], ["Te", "2e", 0.6013, 0.25, 0.9208], ["Te", "2e", 0.756, 0.25, 0.7456], ["Te", "2e", 0.9743, 0.25, 0.1141]], "relaxed_in": "r²SCAN+rVV10", "starting_structure": "a guess, made by putting other elements into a known structure and scaling its cell"}, "ground_state": {"method": "r²SCAN+rVV10", "program": "our DFT code", "energy_above_hull_meV_per_atom": 33, "magnetic_order": "none"}, "notes_on_the_results": {"notes": ["VASP then ran HSE06 on three of the defect's structures and on the perfect cell, with the atoms held. Those are the states that were stable in r²SCAN or might become so, and the hybrid hasn't tested any other charge. The valence-band top is the perfect cell's highest level, moved by r²SCAN's step from its k-point to the true top, and the gap of 0.8 eV is HSE06's by our DFT code. These values leave out spin–orbit coupling, which narrows the ground state's gap by 0.18 eV.", "As the Fermi level rises through the gap, the defect's charge goes from 0 to −1, then −3. (0/−1) is shallow: no deeper state of its hole was found, and a hydrogen-like model with a calculated band mass of 0.64 free-electron masses binds it by under 0.01 eV. (−1/−3) lies 0.28 eV above the valence-band top and 0.56 eV below the conduction-band bottom. It takes more than one electron at once (negative U), and there the charge −2 lies 0.23 eV higher by a hydrogen-like estimate. No positive state was found to be stable in the gap (though the crossing (+1/−1) lies only 0.04 eV inside the valence band).", "Counting from the valence-band top, the study from r²SCAN+rVV10's energies, in the same gap, has (0/−1) shallow, under 0.01 eV from the valence-band top by a hydrogen-like model; (−1/−3) at 0.17 eV.", "At a charge of −3, its 8 nearest Te (at first 3.25 to 3.40 Å away) move about 0.05 Å outwards. At a charge of −1, its 8 nearest Te (at first 3.25 to 3.40 Å away) move by up to 0.1 Å outwards and 0.7 Å inwards, and two Te have formed a bond of 2.84 Å.", "The remaining notes are on the crystal's structure and ground state.", "The ground state's band edges weren't searched for again with spin–orbit coupling, so its gap with that may be too wide."], "on_the_method": {"known_error": "This sort of defect wasn't checked systematically, but donors' levels deeper than 0.1 eV were 0.3 eV from measured ones on average, and anion vacancies' 0.5 eV."}}, "run_times": {"this_property": ["Our DFT code, r²SCAN single point (20 atoms, 18 k-points): 24 s on 4 vCPUs (AMD EPYC).", "Our DFT code, r²SCAN single point (20 atoms, 56 k-points): 14 s on 16 vCPUs (AMD EPYC).", "Our DFT code, r²SCAN single point with band energies, 5 runs (20 atoms): from 13 s (36 k-points, bands at 4 k-points) to 44 s (40 k-points, bands at 86 k-points) on 16 vCPUs, summing to 2.1 min.", "Our DFT code, HSE06 single point with band energies (20 atoms, 18 k-points, bands at 3 k-points): 3.8 min on 32 vCPUs (Intel Xeon).", "Our DFT code, r²SCAN DFPT Γ-point phonons, permittivity and Born charges with their ground state (20 atoms, 56 k-points, 312-point k-mesh for the density and further k-points of its own for the field's response): 5.5 min on 32 vCPUs (AMD EPYC).", "pydefect, finite-size charge corrections, 45 runs: 2 to 3 s each on 4 vCPUs (AMD EPYC), summing to 1.8 min.", "Its runs, timed or not, include those on the perfect crystal, and the semilocal search for the defect's structures."]}}